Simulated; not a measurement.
{"formula": "Y6C3S", "space_group": "P2_1/m", "property": "electric field gradients and quadrupole couplings", "method": {"name": "r²SCAN", "program": "dft", "known_error": "In our tests on 74 crystals, none a known magnet or with a U, 83 quadrupole couplings lay typically 10% from the measured ones, but small ones can be far off, and in four salts with nearly degenerate d orbitals Fe's Mössbauer splittings were mostly 1.6 to 3 times too large."}, "notes": ["The gradients are for atoms at rest. Vzz is the tensor's principal value of largest size. A coupling is the size of eQVzz/h, for the isotope's tabulated quadrupole moment Q (Stone, IAEA, INDC(NDS)-0833, 2021). A site's number counts its element's sites in the structure's order.", "The remaining notes are on the crystal's structure and ground state.", "r²SCAN can give a metal moments that are too large, or that the real one lacks, and can choose the wrong order."], "caution": "Some of these results are doubtful; see the notes after them.", "structure": {"cell": {"a": 10.169, "b": 3.623, "c": 12.558, "beta": 113.43}, "sites": [["Y", "2e", 0.0143, 0.25, 0.2536], ["Y", "2e", 0.3463, 0.25, 0.934], ["Y", "2e", 0.4842, 0.25, 0.2282], ["Y", "2e", 0.6716, 0.25, 0.6066], ["Y", "2e", 0.8175, 0.25, 0.9019], ["Y", "2e", 0.8568, 0.25, 0.4223], ["C", "2e", 0.0007, 0.25, 0.6222], ["C", "2e", 0.2524, 0.25, 0.2492], ["C", "2e", 0.5831, 0.25, 0.9193], ["S", "2e", 0.3799, 0.25, 0.5817]], "relaxed_in": "r²SCAN", "starting_structure": "a calculated one from the Alexandria database"}, "values": {"sites": {"Y1": {"Vzz_1e21_V_per_m2": 4.77, "asymmetry": 0.48}, "Y2": {"Vzz_1e21_V_per_m2": null}, "Y3": {"Vzz_1e21_V_per_m2": 5.02, "asymmetry": 0.16}, "Y4": {"Vzz_1e21_V_per_m2": 10.8, "asymmetry": 0.13}, "Y5": {"Vzz_1e21_V_per_m2": 1.94, "asymmetry": 0.85}, "Y6": {"Vzz_1e21_V_per_m2": null}, "C1": {"Vzz_1e21_V_per_m2": 2.0, "asymmetry": 0.32}, "C2": {"Vzz_1e21_V_per_m2": -0.41, "asymmetry": 0.64}, "C3": {"Vzz_1e21_V_per_m2": 0.63, "asymmetry": 0.12}, "S": {"Vzz_1e21_V_per_m2": 1.84, "asymmetry": 0.2, "Vzz_axis": "at 16° to its shortest bond (to Y)", "isotope": "33S", "quadrupole_coupling_size_MHz": 3.09, "highest_NQR_line_MHz": 1.56}}}, "ground_state": {"method": "r²SCAN", "program": "dft", "energy_above_hull_meV_per_atom": 86, "magnetic_order": "ferromagnetic", "kind_of_order_is_decided_in_this_method": false}, "notes_on_the_results": {"notes": ["In 10²¹ V/m², Vzz comes out as +3.25 (asymmetry 0.34) at Y2 and −0.96 (asymmetry 0.18) at Y6. That isn't given as a value, since it changes much with the k-points.", "By Löwdin's projections, S's p orbital along the axis of Vzz holds 1.58 electrons, and the two across it 1.60 each on average. These counts move charge from anions to cations, so they compare only between sites with like neighbours, and to about 0.03 electron. In our tests an imbalance of under 0.2 electron followed the gradient poorly.", "At Y1, Y3, Y4, Y5, C1, C2 and C3, a coarser mesh of k-points may change the gradient by up to a quarter, or by 0.04 × 10²¹ V/m² where it is small.", "The gradients are those of the magnetic state, whose order, uneven filling of the orbitals or slight distortion can give a site a gradient or an asymmetry that the structure's symmetry forbids. Where it makes a site's atoms differ, the largest is given. Vzz runs from +1.82 to +1.94 at Y5 and from −0.96 to −0.90 at Y6. An NQR line leaves out the hyperfine field of that order, which would split it.", "Where the asymmetry is near 1, Vzz's sign and axis say little.", "The remaining notes are on the crystal's structure and ground state.", "The magnetic order is undecided, since the lowest states are too close to rank with confidence."]}, "run_times": {"this_property": ["r²SCAN single point with electric field gradients, with its SCF unconverged (40 atoms, 120 k-points, spin-polarised): 33 min on 16 vCPUs (Intel Xeon).", "r²SCAN single point with electric field gradients (40 atoms, 120 k-points, spin-polarised): 50 min on 32 vCPUs (Intel Xeon).", "r²SCAN single point with electric field gradients (40 atoms, 60 k-points, spin-polarised): 6.4 min on 16 vCPUs (Intel Xeon).", "r²SCAN single point (40 atoms, 120 k-points, spin-polarised): 8.4 min on 32 vCPUs (Intel Xeon).", "Together these used 42 vCPU-hours."]}}